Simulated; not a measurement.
{"step": "AlHBr2* → AlHBr* + Br*", "face": "Al₃Ta(110)", "about": "Part of a network of reactions for the thermal atomic layer deposition of Al3Ta on itself. The slab was cut from the crystal at rev-vdW-DF2's lattice (a = 3.846, c = 8.550 Å), and is 8.1 Å thick, with its lowest 57% of atoms held and Al outermost. In rev-vdW-DF2 it had the lowest surface energy of 23 endings of 9 low-index faces that aren't polar, each in its smallest cell, at chemical potentials midway between those of the film's equilibria with its two neighbouring solids. In rev-vdW-DF2's tests of this slab with Cl, CO and an adatom, a finer k-mesh than the energies' moved an energy of adsorption by up to 0.01 eV (0.7%), a wider cell (where the site was the same) by 0.01 eV (0.6%), and more held layers by 0.04 eV (2.3%), where the percentages are of those energies' mean size.", "method": "Plane-wave PAW DFT in our DFT code. rev-vdW-DF2 made the structures and vibrations, from starts that learned potentials proposed, and r²SCAN+rVV10, optB88-vdW and RPBE are single points on those structures. optB88-vdW is close kin to rev-vdW-DF2, so their agreement shows little, and RPBE has no dispersion, so it binds large fragments too weakly. A star marks what is adsorbed. Each fragment is alone in its cell on a clean face, where a film that grows is crowded and rough. Energies are electronic, with no zero-point energy unless they say so. The slab is Al66Ta18, with its lowest 48 atoms held, in a cell of 1.40 nm² by 25 Å, with a dipole correction. Its k-mesh is 2×2 shifted for structures and 3×3 for energies, which are extrapolated from a Gaussian smearing of 0.2 eV. Each energy had a search for lower electronic states. rev-vdW-DF2's also tested for a magnet, and the other methods have spin only where it found one. Wavenumbers are with the slab held still, so by the reduced mass the stretch of a bond to one of its atoms is too low, by up to about half where that atom is much the lighter. Reactants and products are each at their lowest found, and apart, from runs that aren't among those timed here. Free molecules and solids were relaxed in rev-vdW-DF2 too, in cells and meshes of their own, and each method has one cutoff for them and the slab. Atoms count as bonded within 1.22 times the sum of their covalent radii plus 0.1 Å, and hollows of different stacking aren't told apart.", "search": "The learned potential PET-MAD began 18 scans and 40 guesses with the bonds half made, and refined the lowest, which it also tried at 24 other places. Another learned potential climbed from 32 copies of the lowest tops. DFT tried 3 of the lowest paths, and a lower one may exist. Moves between sites and conformers are taken to be faster than the step. One calculator jumped between all these structures, which is the likely cause of any warning on its trajectory's energy.", "known_errors": ["Against 15 barriers of small molecules on Ru, Rh, Ir and NiAl, derived from measurements (three are those of functionals that match molecular beams, one of them RPBE), the mean absolute error was 0.41 eV (46% of the mean size) in rev-vdW-DF2, 0.50 (55%) in r²SCAN+rVV10, 0.35 (39%) in optB88-vdW and 0.16 (18%) in RPBE. On average rev-vdW-DF2 put the 7 from the gas 0.56 eV (77%) too low, the 5 splittings on the surface 0.29 eV (31%) too low and the 3 recombinations 0.28 eV (22%) too high. In rev-vdW-DF2, 29 differences between them of over 0.2 eV (0.87 on average) were 58% off, and 86% had the right sign. So rev-vdW-DF2 missed our pass mark (0.2 eV and 25%, with differences under 50% off and 85% right in sign). RPBE met it. Trends between faces are barely tested. No measured case had a halogen, a precursor or a large ligand, or was on Mo or a silicide.", "In all 26 whole reactions that were checked against tabulated enthalpies (of metal halides, carbonyls and RuO₄), all four methods put the way from the gaseous precursor to the film too far uphill, by a mean 1.6 to 1.9 eV a molecule (47% to 57% of the mean size). Their spread doesn't show this error, and how it's shared among the steps is unknown.", "A random 162 steps were searched again on PET-MAD alone, about three times as hard and from another seed. In rev-vdW-DF2 its top was over 0.1 eV lower (about 14% of a typical barrier) in 24, and that much higher in 11. Only 10 of the lower ones were converged saddles that lead to the products, and those were at most 0.5 eV lower.", "As a test of the program alone, VASP made r²SCAN+rVV10 single points on the same structures for 1099 steps of smaller fragments without spin. Its barriers differed from our DFT code's by a mean 0.004 eV (0.6% of their mean size), and by at most 0.03."], "outcome": "The top is a saddle that was converged on DFT's forces, with a negative curvature along its mode. DFT relaxations from its two sides gave the structures before and after it. Those could stop at 0.05 eV/Å, so either may be a shelf and no true minimum.", "top_above_the_reactants_eV": {"rev-vdW-DF2": 0.66, "r²SCAN+rVV10": 0.74, "optB88-vdW": 0.62, "RPBE": 0.54, "range": "0.20 eV, 31% of their mean size (0.12 eV without RPBE)"}, "top_above_the_free_molecule_eV": {"rev-vdW-DF2": -1.69, "r²SCAN+rVV10": -1.81, "optB88-vdW": -1.67, "RPBE": -1.06, "range": "0.75 eV, 48% of their mean size (0.14 eV without RPBE)", "signs": "agree"}, "reaction_energy_eV": {"rev-vdW-DF2": 0.55, "r²SCAN+rVV10": 0.62, "optB88-vdW": 0.54, "RPBE": 0.44, "range": "0.18 eV, 33% of their mean size (0.08 eV without RPBE)", "signs": "agree"}, "rates": {"about": "By transition-state theory, at kT/h over the highest in free energy of the top and the two sides, with no tunnelling, diffusion or count of equivalent paths. Where two fragments meet, a constant is per site, and is to be multiplied by both coverages. The adsorbate's atoms vibrate harmonically on a rigid slab, with imaginary modes and those under 50 cm⁻¹ raised to that, which understates the entropy of what is loosely bound.", "°C": [200, 300, 400], "forward": {"rev-vdW-DF2_zero_point_change_to_the_top_eV": -0.02, "rev-vdW-DF2_prefactor_over_the_top_at_300_°C_per_s": "3.0e+12", "log10_rate_constant_per_s": {"rev-vdW-DF2": [5.7, 6.9, 7.7], "r²SCAN+rVV10": [4.8, 6.1, 7.1], "optB88-vdW": [6.0, 7.2, 8.0], "RPBE": [6.9, 7.9, 8.6], "range": [2.1, 1.8, 1.5], "range_without_RPBE": [1.2, 1.1, 0.9]}}, "backward": {"rev-vdW-DF2_zero_point_change_to_the_top_eV": 0.0, "rev-vdW-DF2_prefactor_over_the_top_at_300_°C_per_s": "1.2e+12", "log10_rate_constant_per_s": {"rev-vdW-DF2": [11.0, 11.2, 11.3], "r²SCAN+rVV10": [10.8, 11.1, 11.2], "optB88-vdW": [11.3, 11.4, 11.5], "RPBE": [11.0, 11.2, 11.3], "range": [0.5, 0.3, 0.3], "range_without_RPBE": [0.5, 0.3, 0.3]}}, "from_the_gas": {"about": "Of an ideal gas that is trapped at every collision, and then either leaves or takes this step, on 15 sites a nm².", "collisions_per_site_and_s_at_10_Pa": [5900.0, 5400.0, 4900.0], "log10_chance_per_collision": {"rev-vdW-DF2": [0.0, 0.0, 0.0], "r²SCAN+rVV10": [0.0, 0.0, 0.0], "optB88-vdW": [0.0, 0.0, 0.0], "RPBE": [0.0, 0.0, 0.0], "range": [0.0, 0.0, 0.0], "range_without_RPBE": [0.0, 0.0, 0.0]}}}, "in_rev-vdW-DF2": {"apart": {"AlHBr2*": "Al to 3 Al and 1 Ta; Br to 1 Al (×2); H to 1 Al", "AlHBr*": "Al to 3 Al and 1 Ta; H to 1 Al", "Br*": "Br to 2 Al"}, "along_the_path": {"before": {"eV_against_the_top_on_the_structures_mesh": -0.64, "parting_Al1–Br3_Å": 2.42, "bonded": "Al to 3 Al and 1 Ta; Br to 1 Al (×2); H to 1 Al"}, "top": {"eV_against_the_top_on_the_structures_mesh": 0.0, "parting_Al1–Br3_Å": 4.92, "bonded": "Al to 3 Al and 1 Ta; Br to 1 Al; H to 1 Al"}, "after": {"eV_against_the_top_on_the_structures_mesh": -0.13, "parting_Al1–Br3_Å": 5.9, "bonded": "Al to 3 Al and 1 Ta; Br to 2 Al; H to 1 Al"}}, "at_the_top": {"bonds_to_the_slab_Å": {"Al1–Al(s)": [2.62, 2.88, 3.03], "Al1–Ta(s)": [2.63], "Br3–Al(s)": [2.37], "H4–Al(s)": [1.79]}, "own_bonds_Å": {"Al1–Br2": 2.29, "Al1–H4": 1.77}, "bader_charge_e": -1.16, "bader_charges_e": {"Al1": 1.23, "Br2": -0.76, "Br3": -0.78, "H4": -0.85}, "work_function_eV": {"clean": 4.01, "with_it": 4.73}, "d_band_centre_of_the_bonded_atoms_when_clean_eV": 0.47, "largest_move_of_a_slab_atom_Å": 0.21, "wavenumbers_cm-1": "18i 21 31 36 104 141 168 228 441 486 1096 1269", "structure_Å": "Al1 0.00 0.00 1.35; Br2 0.92 -0.77 3.29; Br3 -4.10 -2.43 2.56; H4 -1.08 1.32 1.79; Ta(s) 0.23 -0.25 -1.26; Al(s) -1.21 1.98 0.13; Al(s) 1.62 1.94 -0.03; Al(s) -1.15 -2.43 -0.05; Al(s) -3.85 -2.37 0.21"}}, "notes": ["No barrier was sought between the gas and its adsorbed state."], "run_times": ["a search for a fragment's poses with the learned potential PET-MAD (88 atoms): 440 s on 16 vCPUs (Intel Xeon).", "a search for a step's saddles with the learned potential PET-MAD (88 atoms): 1,229 s on 16 vCPUs (Intel Xeon).", "rev-vdW-DF2 search for a saddle and its ends in our DFT code, with the learned potential PET-MAD choosing the steps, 2 runs (88 atoms): 458 to 524 s each on 16 vCPUs (AMD EPYC, Intel Xeon).", "rev-vdW-DF2 relaxation of a slab in our DFT code (84 atoms): 35 s on 16 vCPUs (AMD EPYC).", "rev-vdW-DF2 single point on a slab in our DFT code, with a search for lower electronic states, 3 runs (84 to 88 atoms): 18 to 303 s each on 16 vCPUs (AMD EPYC, Intel Xeon).", "r²SCAN+rVV10 single point on a slab in our DFT code, with a search for lower electronic states, 2 runs (84 to 88 atoms): 126 to 169 s each on 16 vCPUs (AMD EPYC, Intel Xeon).", "optB88-vdW single point on a slab in our DFT code, with a search for lower electronic states, 2 runs (84 to 88 atoms): 29 to 63 s each on 16 vCPUs (AMD EPYC, Intel Xeon).", "RPBE single point on a slab in our DFT code, with a search for lower electronic states, 2 runs (84 to 88 atoms): 28 to 31 s each on 16 vCPUs (AMD EPYC).", "searches for saddles and their ends with a learned potential, and not DFT (88 atoms): 23 s on one shared H100.", "rev-vdW-DF2 force constants of an adsorbate by finite differences in our DFT code (88 atoms): 319 s on 16 vCPUs (AMD EPYC)."]}